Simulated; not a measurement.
{"formula": "Y4Ir3Ag", "space_group": "P4/mmm", "property": "relaxed structure and formation energy", "method": {"name": "r²SCAN", "program": "our DFT code", "known_error": "On alloys and other crystals with few anions or none in our tests, it missed measured formation enthalpies by 0.05 eV per atom and volumes by 1.5% on average. Its competing phases and elements may have used any of our builds. Put on one zero, their energies agreed within 0.13 meV per atom in nine of ten, but about one magnetic run in fifty ended in another state."}, "notes": ["A learned potential took the relaxation's first steps, and DFT finished it. No distortion of lower symmetry was looked for, except any that an order of spins or orbitals brings, so the crystal may be unstable against one.", "The values with spin–orbit coupling rest on a further run, with no atom moved and the spins started along c. All the others leave it out. In our tests on six compounds, our DFT code and VASP differed by 0.01 eV per atom on average in the coupling's effect on the formation energy.", "The hull is built from a list of measured and predicted phases of these elements, in the same method. Most of those were relaxed by a learned potential and then loosely by DFT, which in a few left the potential's cell as it was.", "In our tests the cohesive energies of 22 transition metals missed by 0.4 eV per atom on average, and a compound carries its elements' errors in proportion.", "The states at the Fermi level are averaged over about 0.1 eV.", "A label such as Ir1 counts that element's sites, in the structure's order.", "The formation energy is relative to hcp Y (ferromagnetic in r²SCAN, unlike the real metal; the moments lower that metal by about 40 meV per Y atom), fcc Ir and fcc Ag."], "caution": "Some of these results are doubtful; see the notes after them.", "values": {"formation_energy_eV_per_atom": -0.743, "energy_above_hull_meV_per_atom": 26, "cohesive_energy_eV_per_atom": 5.83, "band_gap_eV": 0.0, "states_at_fermi_level_per_eV_per_atom": 0.5, "unenhanced_sommerfeld_coefficient_mJ_per_K2_per_mol_of_atoms": 1.19, "density_g_per_cm3": 10.41, "volume_Å3_per_atom": 20.74, "magnetic_order": "antiferromagnetic", "kind_of_order_is_decided_in_this_method": false, "net_moment_μB_per_formula_unit": 0.0, "formation_energy_with_spin_orbit_eV_per_atom": -0.724, "band_gap_with_spin_orbit_eV": 0.0, "states_at_fermi_level_with_spin_orbit_per_eV_per_atom": 0.52, "dimensions_of_bonding": 3, "is_polar": false, "nearest_neighbours_Å": {"Y–Ir": 2.96, "Y–Ag": 3.03}, "neighbours": {"Y": "6 Ir (4 at 2.96 and 2 at 3.03 Å), 2 Ag at 3.03 Å and 6 Y (1 at 3.34, 4 at 3.47 and 1 at 3.57 Å)", "Ir1": "8 Y at 2.96 Å and 6 Ir (2 at 3.45 and 4 at 3.47 Å)", "Ir2": "8 Y at 3.03 Å, 2 Ir at 3.45 Å and 4 Ag at 3.47 Å", "Ir3": "8 Y at 2.96 Å, 2 Ag at 3.45 Å and 4 Ir at 3.47 Å", "Ag": "8 Y at 3.03 Å and 6 Ir (2 at 3.45 and 4 at 3.47 Å)"}, "lowest_mixture_of_other_formulas": [{"formula": "Y4Ir3", "space_group": "R-3m", "share_of_atoms": 0.779, "formation_energy_eV_per_atom": -0.859, "structure_is_from": "Alexandria"}, {"formula": "Y14Ag51", "space_group": "P-6", "share_of_atoms": 0.159, "formation_energy_eV_per_atom": -0.239, "structure_is_from": "the Materials Project"}, {"formula": "YIr2", "space_group": "Fd-3m", "share_of_atoms": 0.062, "formation_energy_eV_per_atom": -0.872, "structure_is_from": "the Materials Project"}], "energy_above_that_mixture_meV_per_atom": 18}, "structure": {"cell": {"a": 4.901, "c": 6.909}, "sites": [["Y", "4i", 0, 0.5, 0.2415], ["Ir", "1a", 0, 0, 0], ["Ir", "1b", 0, 0, 0.5], ["Ir", "1c", 0.5, 0.5, 0], ["Ag", "1d", 0.5, 0.5, 0.5]], "relaxed_in": "r²SCAN", "before_relaxation": {"source": "a calculated one from the Alexandria database", "space_group": "P4/mmm", "cell": {"a": 4.864, "c": 7.14}, "sites": [["Y", "4i", 0, 0.5, 0.2406], ["Ir", "1a", 0, 0, 0], ["Ir", "1b", 0, 0, 0.5], ["Ir", "1c", 0.5, 0.5, 0], ["Ag", "1d", 0.5, 0.5, 0.5]]}}, "notes_on_the_results": {"notes": ["The crystal lies 26 meV per atom above another structure of this formula, one built by analogy with a form of Dy₄Ir₃Ag, in space group R-3m. That structure has a formation energy of −0.769 eV per atom and 20.7 Å³ per atom, and is listed with 8 atoms in its primitive cell. On its own mesh of k-points, that structure's gap is zero in r²SCAN.", "The magnetic order is undecided, since the lowest states are too close to rank with confidence. DFT often gives a metal weak moments that the real one lacks, so this one's may not be real."]}, "run_times": {"relaxation_and_ground_state": ["The learned potential PET-MAD, first guess at the structure, which DFT may not use (8 atoms): 12 s on 4 vCPUs (AMD EPYC).", "Our DFT code, r²SCAN single point, 13 runs: from 10 s (8 atoms, 245 k-points, light settings) to 79 s (16 atoms, 5×5×5 k-mesh, spin-polarised, light settings) on 4 vCPUs (Intel Xeon), summing to 7.2 min.", "Our DFT code, r²SCAN single point, 3 runs (16 atoms, spin-polarised): from 16 s (128 k-points, light settings) to 24 s (96 k-points, light settings) on 16 vCPUs, summing to 56 s.", "Our DFT code, r²SCAN relaxation, 3 runs (spin-polarised): from 17 s (8 atoms, 256 k-points, 9 steps) to 58 s (16 atoms, 250 k-points, 4 steps) on 16 vCPUs, summing to 93 s.", "Our DFT code, r²SCAN single point with band energies (16 atoms, 250 k-points, bands at 85 k-points, spin-polarised): 38 s on 16 vCPUs (Intel Xeon).", "Our DFT code, r²SCAN single point with density of states (16 atoms, 54 k-points, 432-point k-mesh for the density of states, spin-polarised): 14 s on 16 vCPUs (AMD EPYC).", "Our DFT code, r²SCAN+SOC single point with density of states (16 atoms, 54 k-points, 432-point k-mesh for the density of states): 64 s on 16 vCPUs (Intel Xeon).", "Together these used 1.7 vCPU-hours."]}}